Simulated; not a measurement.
{"formula": "V5S8", "space_group": "C2/m", "property": "lattice thermal conductivity", "of": {"temperature_K": 600}, "method": {"name": "the phonons' Boltzmann equation with three-phonon, four-phonon and isotope scattering but none by spins, and wave-like tunnelling between branches, on forces from r²SCAN", "program": "The DFT code, phono3py 4.13 and FourPhonon 1.3, with our own scripts for the force constants", "known_error": "In our test of r²SCAN near 300 K on 44 crystals that are bonded in three dimensions, it lay typically 13% above single crystals' measured values and 50% above polycrystals', and one in ten was off by a factor of 2. None of those was a metal or a magnet, or held hydrogen."}, "notes": ["The conductivity is a mean over directions, for the perfect lattice as it is at 0 K, whether or not that survives to this temperature.", "The force constants were fitted to the forces in 54 randomly displaced supercells, without the long-range forces of Born charges, for which the crystal's gap in r²SCAN is too narrow.", "The strongest bonds set the cubic forces' share, which says little of a loosely held atom.", "The carriers' medians are weighted by the heat that each mode carries, and that of the free path needn't be the product of the other two. These medians follow whichever modes still carry the heat, so more scattering can raise them.", "Branches are counted from the lowest at each wavevector.", "The phonons' mesh has 630 wavevectors, and a listed mode's share of the heat is that of all its equivalent wavevectors together. The modes nearest Γ also stand for the longer waves that the mesh misses, so their shares, and those of the lowest frequencies, depend on the mesh. The four-phonon rates are sampled at random, so the lifetime and share of a mode that is scattered mostly that way can be far off.", "Tunnelling between branches is in the conductivity, and is left out of the shares of the heat and of the medians. Tunnelling isn't calculated again for any figure in grains, with one isotope or without four-phonon scattering.", "The grains' walls are taken to scatter every phonon.", "The heat capacity and the diffusivity too are the vibrations' alone.", "Wavevectors q are in the reciprocal axes of the conventional cell.", "The remaining notes are on the crystal's structure and ground state.", "r²SCAN can choose the wrong magnetic order, or give one to a crystal that really has none."], "caution": "The crystal's structure or ground state is in some doubt; see the notes after the results.", "values": {"conductivity_W_per_m_K": 3.2, "conductivity_by_axis_W_per_m_K": {"a": 2.4, "b": 3.4, "c": 2.9}, "principal_conductivities_W_per_m_K": [2.4, 3.4, 3.7], "isotopically_pure_conductivity_W_per_m_K": 3.2, "conductivity_in_100_nm_grains_W_per_m_K": 2.5, "lattice_thermal_diffusivity_mm2_per_s": 1.4, "isochoric_heat_capacity_MJ_per_m3_K": 2.3, "heat_carriers": {"median_free_path_nm": 20, "median_speed_km_per_s": 3.4, "median_lifetime_ps": 5.3, "percent_of_heat_capacity_that_carries_half_the_heat": 0.88}, "frequency_below_which_heat_is_carried_cm-1": {"50%": 68, "90%": 131}, "percent_of_heat_by_frequency_cm-1": {"0 to 25": 5, "25 to 50": 24, "50 to 75": 28, "75 to 100": 24, "100 to 125": 9, "125 to 150": 2, "150 to 175": 1, "175 to 200": 1, "200 to 225": 1, "over 225": 5}, "percent_of_heat_by_branch": {"1": 31, "2": 29, "3": 30, "4": 1, "5": 1, "6": 1, "7 to 39": 8}, "modes_that_carry_the_most_heat": [{"branch": 3, "at": "q = (1/5, 0, −1/7)", "equivalent_wavevectors": 2, "frequency_cm-1": 35, "speed_km_per_s": 5.3, "lifetime_ps": 23, "percent_of_heat": 2.3}, {"branch": 3, "at": "q = (0, 0, 1/7)", "equivalent_wavevectors": 2, "frequency_cm-1": 53, "speed_km_per_s": 6.3, "lifetime_ps": 12, "percent_of_heat": 2.1}, {"branch": 3, "at": "q = (0, 1/9, 0)", "equivalent_wavevectors": 2, "frequency_cm-1": 35, "speed_km_per_s": 6.3, "lifetime_ps": 18, "percent_of_heat": 2.1}, {"branch": 1, "at": "q = (1/5, 1/9, −1/7)", "equivalent_wavevectors": 4, "frequency_cm-1": 27, "speed_km_per_s": 3.2, "lifetime_ps": 33, "percent_of_heat": 2.0}, {"branch": 3, "at": "q = (0, 1/9, 1/7)", "equivalent_wavevectors": 4, "frequency_cm-1": 63, "speed_km_per_s": 6.0, "lifetime_ps": 7.8, "percent_of_heat": 1.9}, {"branch": 3, "at": "q = (1/5, 1/9, 0)", "equivalent_wavevectors": 4, "frequency_cm-1": 59, "speed_km_per_s": 5.8, "lifetime_ps": 8.0, "percent_of_heat": 1.8}, {"branch": 3, "at": "q = (1/5, 1/9, −1/7)", "equivalent_wavevectors": 4, "frequency_cm-1": 51, "speed_km_per_s": 6.0, "lifetime_ps": 7.2, "percent_of_heat": 1.5}, {"branch": 2, "at": "q = (0, 1/9, 0)", "equivalent_wavevectors": 2, "frequency_cm-1": 24, "speed_km_per_s": 4.5, "lifetime_ps": 26, "percent_of_heat": 1.5}], "heat_capacity_weighted_anharmonic_linewidth_percent_of_frequency": 2.7, "cubic_forces_at_classical_thermal_displacements_percent_of_harmonic": 24, "four_phonon_percent_of_heat_carrying_phonons_scattering": 15, "tunnelling_percent_of_conductivity": 9}, "structure": {"cell": {"a": 11.388, "b": 6.846, "c": 8.058, "beta": 134.02}, "sites": [["V", "2a", 0, 0, 0], ["V", "4h", 0, 0.2804, 0.5], ["V", "4i", 0.2778, 0, 0.0352], ["S", "4i", 0.0141, 0, 0.3186], ["S", "4i", 0.4435, 0, 0.6577], ["S", "8j", 0.21, 0.2457, 0.1675]], "relaxed_in": "r²SCAN", "starting_structure": "a calculated one from the Materials Project"}, "ground_state": {"method": "r²SCAN", "program": "dft", "energy_above_hull_meV_per_atom": 0, "magnetic_order": "antiferromagnetic"}, "notes_on_the_results": {"notes": ["The direction of the lowest principal value lies 8° from a.", "The forces are those of the antiferromagnetic state that was calculated, at 0 K. Its spins then have less symmetry than the crystal, so the fit averages the force constants over their domains, and misses the harmonic forces by 5.2%. Heat that the spins carry is left out, and so is their scattering of phonons. That scattering would lower the lattice's part, above all where the spins are disordered. In our test at 300 K, MnF₂, MnO and MnTe, and NiO and Fe₂O₃ with a U, came out at 0.7 to 1.4 times their measured conductivities, but Cr₂O₃ at 3.4 times.", "The conductivity would be 18% higher without four-phonon scattering, and unchanged in the relaxation-time approximation.", "Our own correction for the longest sound waves, which phono3py's mesh samples poorly, gives 12% of the conductivity.", "A separate calculation of its harmonic spectrum, by frozen waves, found no imaginary mode at its own wavevectors.", "The remaining notes are on the crystal's structure and ground state.", "Only estimates put some other structures of this formula higher, so one may still be lower. They rest partly on a stored DFT result in the DFT code's r²SCAN+rVV10, shifted by a fit to the scale of the DFT code's r²SCAN, and partly on a structure that a learned potential relaxed, and DFT didn't.", "In its magnetic order, a distortion strains the crystal by up to 0.9% and shifts atoms by up to 0.07 Å, which is averaged out in the structure that is given.", "Calculated moments can open a gap as narrow as this crystal's in one that is really a metal, as r²SCAN's do in TaSe₂, though a real gap may also be wider."]}, "run_times": {"this_property": ["Drawing of randomly displaced supercells: 2 s on 4 vCPUs (Intel Xeon).", "r²SCAN single point, 48 runs (spin-polarised): from 4.6 min (78 atoms, 12 k-points) to 80 min (130 atoms, 18 k-points) on 16 vCPUs, summing to 24 h.", "r²SCAN single point, 10 runs (spin-polarised): from 16 min (130 atoms, 16 k-points) to 3.8 h (130 atoms, 12 k-points) on 32 vCPUs, summing to 11 h.", "r²SCAN single point, with its SCF unconverged, 3 runs (spin-polarised): from 45 min (130 atoms, 8 k-points) to 2.0 h (130 atoms, 12 k-points) on 16 vCPUs (AMD EPYC), summing to 3.8 h.", "phono3py and FourPhonon, phonon Boltzmann transport with three-phonon scattering and randomly sampled four-phonon processes, after a fit of force constants to given forces (13 atoms, 630 three-phonon q-points): 8.2 min on 16 vCPUs (AMD EPYC).", "Together these used 807 vCPU-hours."]}}